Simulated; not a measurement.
{"formula": "LaFe4B4", "space_group": "P4_2/n", "property": "plasma frequency and Fermi velocity", "method": {"name": "r²SCAN", "program": "The DFT code and BoltzTraP2 26.3.1", "known_error": "In our tests on 28 metals, its plasma frequencies missed the measured ones by 13% in the median and were mostly too high, most of all in the magnets Fe and FeSn, at 1.7 and 2.6 times the measured."}, "notes": ["BoltzTraP2 interpolated the bands from 1566 irreducible k-points. The sums over the Fermi surface are at 300 K, without spin–orbit coupling. The plasma frequency is Drude's, unscreened. All electrons are taken to have one mean free path λ, which isn't calculated. Correlations that make electrons heavier are left out.", "These are the figures of the magnetic order that is given, and can change much with that order.", "The remaining notes are on the crystal's structure and ground state.", "r²SCAN puts the magnetic metals Cr, Fe and Co too low in energy beside many of their compounds, so one that has been made can seem unstable, most of all where that element is among its competing phases.", "r²SCAN can give a metal moments that are too large, or that the real one lacks, and can choose the wrong order."], "structure": {"origin_choice": 2, "cell": {"a": 7.187, "c": 3.865}, "sites": [["La", "2a", 0.25, 0.25, 0.25], ["Fe", "8g", 0.1165, 0.6332, 0.1347], ["B", "8g", 0.0513, 0.9173, 0.1382]], "relaxed_in": "r²SCAN", "starting_structure": "a calculated one from the Alexandria database"}, "values": {"plasma_frequency_eV": 1.08, "rms_fermi_velocity_1e5_m_per_s": 1.07, "resistivity_times_mean_free_path_1e-16_ohm_m2": 48.9, "lowest_plasma_frequency_eV": 1.03, "highest_plasma_frequency_eV": 1.17, "resistivity_times_mean_free_path_along_best_axis_1e-16_ohm_m2": 45.1, "resistivity_times_mean_free_path_along_worst_axis_1e-16_ohm_m2": 51.0}, "ground_state": {"method": "r²SCAN", "program": "dft", "energy_above_hull_meV_per_atom": 69, "magnetic_order": "antiferromagnetic"}, "notes_on_the_results": {"notes": ["The plasma frequency is 1.03 eV in the ab plane and 1.17 along c, with a root mean square of 1.08. On their own k-mesh, these sums have 0.43 states per eV and atom at the Fermi level.", "The resistivity times λ is 51.0 × 10⁻¹⁶ Ω m² in the ab plane and 45.1 along c, with a harmonic mean of 48.9."]}, "run_times": {"this_property": ["r²SCAN single point with band energies, 20 runs (36 atoms, 256 k-points, spin-polarised): from 40 s (bands at 32 k-points) to 2.9 min (bands at 261 k-points) on 16 vCPUs, summing to 42 min.", "BoltzTraP2, band interpolation and Boltzmann transport, 5 runs (36 atoms, 22 bands): from 4 s (32 irreducible k-points) to 16 s (1,566 irreducible k-points) on 4 vCPUs (AMD EPYC), summing to 37 s.", "Together these used 11 vCPU-hours."]}}